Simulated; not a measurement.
{"material": "Os on β-Ga₂O₃(100)", "family": "contacts to zinc oxide and gallium oxide", "design": {"semiconductor": "beta-Ga2O3", "face": "(100)", "contact": "Os"}, "name": "Os on β-Ga₂O₃(100)", "semiconductor": "beta-Ga2O3", "semiconductor_face": "(100)", "contact": "Os", "contact_structure": "hcp", "contact_space_group": "P6_3/mmc", "spin": "none, so any magnetic order is left out", "terminating_element": null, "segregated_element": null, "method": "Periodic cells of alternating semiconductor and contact, each with two interfaces and its own orientation of the contact, which takes the strain. The learned potential PET-MAD chose each cell's endings and arrangement. The DFT code then relaxed all but the semiconductor's middle in r²SCAN (PAW, 480 eV). A barrier joins r²SCAN's Fermi level to the bulk's HSE06 band edges through the electrostatic potential in that middle. It and the interface energy are means of the cell's two interfaces. The interface energy is against the bulk semiconductor and the strained contact, whose strain energy is the learned potential's, at the chemical potentials given, which are in the middle of any range that is left free, and against the pure element for any added atoms. That with no reservoir has each cell at the potentials that favour it least, of those that the two crystals allow. A relaxation has settled once its forces are under 0.12 eV/Å and the next step promises under 0.03 eV, or once they are under 0.35 eV/Å and two steps have gained under 0.03 eV.", "check_against_measurements": {"summary": "This method failed its comparison with measurements on such contacts. Against published electron barriers of 28 contacts on ZnO and β-Ga₂O₃, it was 0.57 eV off (root mean square), and 0.28 eV too low on average. The difference between two contacts was 0.75 eV off, which is worse than the 0.25 eV of predicting none, as it makes barriers vary with the metal far more than measured ones do. Compounds and interface energies are unchecked. That comparison came before the search was made to favour stoichiometric faces, and a rerun of most of its cases was still worse than predicting none. The calculated gaps of ZnO and β-Ga₂O₃ are only 2.50 and 4.19 eV, against a measured 3.35 (as quoted in Allen's thesis, University of Canterbury, 2008) and 4.88 (as quoted by Mock et al., Physical Review B 96, 245205, 2017), so hole barriers are probably too low. So these values are this method's, and aren't known to be a real contact's.", "properties": {}}, "notes": ["every interface is clean and at 0 K; the search lets the outer 3 to 4 Å of each crystal mix, which for a reactive metal can take up most or all of the contact, as that may be only 11 Å thick", "the search is short and can miss the lowest arrangement, and the barriers have no image lowering or band bending", "the k-mesh is shifted to leave out the zone's centre, so states at a band's very edge aren't sampled; a negative barrier means that the Fermi level lies in the band, and its size is rough", "in choosing the cells, any more or less O than a stoichiometric face has was priced at whichever end of the semiconductor's range of chemical potentials favours it least"], "caution": "Some of these results are doubtful; see the notes after them.", "electron_barrier_eV": 0.36, "hole_barrier_eV": 3.82, "hse06_band_gap_eV": 4.19, "interface_energy_J_per_m2": 3.62, "interface_energy_with_no_reservoir_J_per_m2": 3.62, "values_are": "means over the cells", "cells_without_a_result": 0, "barrier_standard_error_eV": 0.19, "barrier_standard_error_is": "from the 0.27 eV by which such a contact's cells usually scatter", "chemical_potentials_against_the_elements_eV": {"Ga": -2.61, "O": -1.74, "Os": 0.0}, "cells": [{"contact_face": "(10-10)", "contact_strains_percent": [3.2, -3.6], "area_angstrom2": 70.6, "formula": "Ga64O96Os72", "electron_barrier_eV": 0.38, "hole_barrier_eV": 3.8, "interface_energy_J_per_m2": 3.81, "k_mesh": [4, 4, 1], "largest_force_eV_per_angstrom": 0.086, "relaxation_settled": true, "thickest_mixed_layer_angstrom": 0.0, "contact_atoms": 72, "contact_atoms_over_3.6_angstrom_from_the_semiconductors": 52, "structure_from_the_learned_potential": {"lattice_angstrom": [[6.077, 5.808, 0.0], [-6.077, 5.808, 0.0], [-4.038, -1.007, 39.162]], "species": ["Os", "Os", "Os", "Os", "Os", "Os", "Os", "Os", "Os", "Os", "Os", "Os", "Os", "Os", "Os", "Os", "Os", "Os", "Os", "Os", "Os", "Os", "Os", "Os", "O", "O", "O", "O", "Ga", "O", "O", "O", "Ga", "O", "Ga", "Ga", "Ga", "Ga", "Ga", "Ga", "O", "O", "O", "O", "O", "O", "O", "O", "Ga", "Ga", "Ga", "Ga", "Ga", "Ga", "Ga", "Ga", "O", "O", "O", "O", "O", "O", "O", "O", "O", "O", "O", "O", "O", "O", "O", "O", "Ga", "Ga", "Ga", "Ga", "Ga", "Ga", "Ga", "Ga", "O", "O", "O", "O", "O", "O", "O", "O", "Ga", "Ga", "Ga", "Ga", "Ga", "Ga", "Ga", "Ga", "O", "O", "O", "O", "O", "O", "O", "O", "O", "O", "O", "O", "O", "O", "O", "O", "Ga", "Ga", "Ga", "Ga", "Ga", "Ga", "Ga", "Ga", "O", "O", "O", "O", "O", "O", "O", "O", "Ga", "Ga", "Ga", "Ga", "Ga", "Ga", "Ga", "Ga", "O", "O", "O", "O", "O", "O", "O", "O", "O", "O", "O", "O", "O", "O", "O", "O", "Ga", "Ga", "Ga", "Ga", "Ga", "Ga", "Ga", "Ga", "O", "O", "O", "O", "O", "O", "O", "O", "Ga", "Ga", "Ga", "Ga", "Ga", "Ga", "O", "O", "Ga", "O", "O", "Ga", "O", "O", "O", "O", "Os", "Os", "Os", "Os", "Os", "Os", "Os", "Os", "Os", "Os", "Os", "Os", "Os", "Os", "Os", "Os", "Os", "Os", "Os", "Os", "Os", "Os", "Os", "Os", "Os", "Os", "Os", "Os", "Os", "Os", "Os", "Os", "Os", "Os", "Os", "Os", "Os", "Os", "Os", "Os", "Os", "Os", "Os", "Os", "Os", "Os", "Os", "Os"], "cartesian_positions_angstrom": [[4.575, 4.399, -16.415], [1.524, 7.312, -16.415], [-2.503, 3.447, -16.391], [2.526, 2.458, -16.394], [0.529, 0.553, -16.39], [-0.505, 5.352, -16.394], [1.058, 9.757, -15.655], [-1.035, 7.765, -15.655], [4.071, 6.831, -15.639], [2.027, 4.88, -15.641], [-3.026, 5.857, -15.58], [0.012, 2.953, -15.565], [2.539, 8.287, -14.068], [0.518, 6.34, -14.062], [3.556, 3.424, -14.064], [5.581, 5.371, -14.06], [1.537, 1.494, -14.012], [-1.517, 4.408, -14.012], [0.006, 8.76, -13.452], [3.044, 5.855, -13.435], [-1.052, 1.948, -13.277], [1.068, 3.955, -13.278], [-1.962, 6.848, -13.264], [-4.096, 4.861, -13.257], [-4.351, 4.416, -11.122], [-1.687, 7.274, -11.106], [-1.488, 1.597, -11.071], [1.49, 4.27, -11.049], [-0.027, 8.705, -10.932], [1.518, 1.712, -10.906], [1.591, 7.528, -10.903], [-1.509, 4.15, -10.87], [0.002, 2.931, -10.788], [-1.598, 9.949, -10.88], [-3.014, 2.951, -10.782], [3.006, 2.919, -10.776], [1.528, 5.892, -10.058], [4.556, 5.788, -10.062], [-4.525, 5.912, -10.007], [-1.542, 5.764, -9.993], [0.002, 0.032, -9.043], [0.008, 5.878, -9.034], [3.043, 5.865, -9.029], [-0.004, 8.712, -8.997], [-3.036, 5.869, -8.953], [0.002, 2.898, -8.874], [-3.031, 2.92, -8.88], [3.024, 2.892, -8.876], [1.495, 8.73, -7.882], [-1.501, 8.738, -7.878], [-1.517, 2.935, -7.821], [1.516, 2.927, -7.814], [-0.002, 11.554, -7.045], [3.041, 5.751, -7.049], [0.005, 5.766, -7.042], [-3.043, 5.738, -7.019], [4.564, 4.542, -7.026], [-4.574, 4.529, -7.009], [1.52, 4.555, -6.997], [-1.508, 4.555, -6.989], [1.512, 7.153, -6.911], [-1.5, 7.161, -6.901], [4.558, 7.142, -6.895], [-4.566, 7.136, -6.885], [-3.037, 5.96, -5.065], [-0.002, 0.15, -5.065], [0.003, 5.964, -5.062], [3.038, 5.96, -5.072], [-3.038, 8.578, -4.931], [0.0, 2.77, -4.931], [0.0, 8.578, -4.931], [3.038, 8.578, -4.931], [-1.519, 7.369, -4.864], [1.519, 1.561, -4.864], [1.519, 7.369, -4.864], [-1.519, 1.561, -4.864], [-3.038, 4.38, -4.054], [0.0, 10.188, -4.054], [0.0, 4.38, -4.054], [3.038, 4.38, -4.054], [-1.519, 4.423, -3.02], [-4.557, 4.423, -3.02], [1.519, 4.423, -3.02], [4.557, 4.423, -3.02], [-1.519, 7.234, -2.931], [-4.557, 7.234, -2.931], [1.519, 7.234, -2.931], [4.557, 7.234, -2.931], [0.0, 7.276, -1.897], [-3.038, 7.276, -1.897], [3.038, 7.276, -1.897], [0.0, 1.469, -1.897], [-1.519, 4.288, -1.087], [1.519, 10.096, -1.087], [1.519, 4.288, -1.087], [-1.519, 10.096, -1.087], [0.0, 3.079, -1.02], [-3.038, 3.079, -1.02], [3.038, 3.079, -1.02], [0.0, 8.886, -1.02], [0.0, 5.69, -0.913], [-3.038, 5.69, -0.913], [3.038, 5.69, -0.913], [0.0, 11.498, -0.913], [-1.519, 4.504, 0.913], [-4.557, 4.504, 0.913], [1.519, 4.504, 0.913], [4.557, 4.504, 0.913], [-1.519, 7.116, 1.02], [-4.557, 7.116, 1.02], [1.519, 7.116, 1.02], [4.557, 7.116, 1.02], [0.0, 5.907, 1.087], [-3.038, 5.907, 1.087], [3.038, 5.907, 1.087], [0.0, 0.099, 1.087], [-1.519, 2.918, 1.897], [1.519, 8.726, 1.897], [1.519, 2.918, 1.897], [-1.519, 8.726, 1.897], [0.0, 2.961, 2.931], [-3.038, 2.961, 2.931], [3.038, 2.961, 2.931], [0.0, 8.769, 2.931], [0.0, 5.772, 3.02], [-3.038, 5.772, 3.02], [3.038, 5.772, 3.02], [0.0, 11.58, 3.02], [1.519, 5.814, 4.054], [-1.519, 5.814, 4.054], [4.557, 5.814, 4.054], [-4.557, 5.814, 4.054], [0.0, 2.826, 4.864], [3.038, 8.634, 4.864], [-3.038, 8.634, 4.864], [0.0, 8.634, 4.864], [1.519, 1.616, 4.931], [-1.519, 1.616, 4.931], [-1.519, 7.424, 4.931], [1.519, 7.424, 4.931], [1.518, 4.234, 5.066], [-1.521, 4.231, 5.064], [-1.516, 10.044, 5.066], [1.521, 10.043, 5.073], [3.046, 3.056, 6.886], [0.0, 8.86, 6.892], [-0.018, 3.031, 6.904], [-3.03, 3.041, 6.911], [-0.012, 5.636, 6.99], [-3.038, 5.637, 7.004], [3.055, 5.663, 7.008], [-0.005, 11.46, 7.031], [1.523, 4.455, 7.02], [4.56, 4.449, 7.043], [-4.56, 4.444, 7.051], [-1.524, 4.426, 7.046], [-0.006, 7.258, 7.815], [-3.038, 7.267, 7.817], [3.061, 7.271, 7.876], [-0.022, 1.457, 7.885], [1.507, 7.276, 8.871], [1.531, 1.498, 8.88], [-1.521, 7.292, 8.872], [1.521, 4.327, 8.954], [4.553, 7.286, 8.998], [1.522, 10.137, 9.032], [-1.514, 10.155, 9.038], [-1.52, 4.31, 9.044], [0.031, 4.425, 10.003], [3.013, 4.274, 10.003], [0.008, 10.214, 10.061], [-3.041, 4.302, 10.069], [1.485, 7.25, 10.77], [-4.534, 7.283, 10.782], [0.068, 0.248, 10.875], [-0.003, 6.044, 10.874], [-1.519, 7.263, 10.786], [2.953, 8.47, 10.905], [-3.029, 8.48, 10.906], [4.522, 7.227, 10.933], [-3.008, 5.928, 11.054], [-0.032, 8.597, 11.071], [2.87, 5.798, 11.093], [0.218, 2.944, 11.138], [0.474, 3.371, 13.256], [2.618, 5.366, 13.264], [-0.425, 8.277, 13.278], [-2.547, 6.264, 13.282], [-4.524, 4.37, 13.43], [4.593, 7.264, 13.448], [0.043, 5.816, 14.005], [-3.014, 8.73, 14.004], [-1.989, 3.883, 14.06], [-0.977, 10.66, 14.059], [2.066, 7.748, 14.062], [-5.031, 6.803, 14.065], [-1.491, 7.269, 15.559], [1.549, 4.367, 15.576], [0.529, 9.2, 15.634], [-3.507, 5.342, 15.638], [3.542, 6.276, 15.651], [-0.443, 2.459, 15.657], [-2.006, 9.67, 16.384], [-0.972, 4.872, 16.39], [1.025, 6.776, 16.385], [-4.003, 7.767, 16.391], [0.024, 11.631, 16.412], [-3.002, 2.911, 16.412], [4.585, 7.27, 18.007], [1.547, 10.174, 18.0], [2.552, 5.328, 17.995], [-0.484, 8.233, 17.998], [0.542, 3.405, 18.001], [-2.497, 6.308, 18.004], [2.049, 7.751, 18.775], [-0.989, 10.654, 18.774], [0.03, 5.82, 18.79], [-3.008, 8.724, 18.789], [-1.996, 3.885, 18.785], [-5.034, 6.788, 18.784], [3.568, 6.299, 20.369], [0.53, 9.203, 20.368], [1.549, 4.369, 20.384], [-1.489, 7.272, 20.383], [-0.482, 2.428, 20.374], [-3.52, 5.331, 20.373], [1.045, 6.791, 21.161], [-1.992, 9.696, 21.163], [-0.986, 4.849, 21.159], [-4.024, 7.754, 21.152], [-3.019, 2.908, 21.154], [-6.058, 5.811, 21.157]]}, "structure_relaxed_in_r2scan": {"lattice_angstrom": [[6.077, 5.808, 0.0], [-6.077, 5.808, 0.0], [-4.047, -1.024, 39.207]], "species": ["Os", "Os", "Os", "Os", "Os", "Os", "Os", "Os", "Os", "Os", "Os", "Os", "Os", "Os", "Os", "Os", "Os", "Os", "Os", "Os", "Os", "Os", "Os", "Os", "O", "O", "O", "O", "Ga", "O", "O", "O", "Ga", "O", "Ga", "Ga", "Ga", "Ga", "Ga", "Ga", "O", "O", "O", "O", "O", "O", "O", "O", "Ga", "Ga", "Ga", "Ga", "Ga", "Ga", "Ga", "Ga", "O", "O", "O", "O", "O", "O", "O", "O", "O", "O", "O", "O", "O", "O", "O", "O", "Ga", "Ga", "Ga", "Ga", "Ga", "Ga", "Ga", "Ga", "O", "O", "O", "O", "O", "O", "O", "O", "Ga", "Ga", "Ga", "Ga", "Ga", "Ga", "Ga", "Ga", "O", "O", "O", "O", "O", "O", "O", "O", "O", "O", "O", "O", "O", "O", "O", "O", "Ga", "Ga", "Ga", "Ga", "Ga", "Ga", "Ga", "Ga", "O", "O", "O", "O", "O", "O", "O", "O", "Ga", "Ga", "Ga", "Ga", "Ga", "Ga", "Ga", "Ga", "O", "O", "O", "O", "O", "O", "O", "O", "O", "O", "O", "O", "O", "O", "O", "O", "Ga", "Ga", "Ga", "Ga", "Ga", "Ga", "Ga", "Ga", "O", "O", "O", "O", "O", "O", "O", "O", "Ga", "Ga", "Ga", "Ga", "Ga", "Ga", "O", "O", "Ga", "O", "O", "Ga", "O", "O", "O", "O", "Os", "Os", "Os", "Os", "Os", "Os", "Os", "Os", "Os", "Os", "Os", "Os", "Os", "Os", "Os", "Os", "Os", "Os", "Os", "Os", "Os", "Os", "Os", "Os", "Os", "Os", "Os", "Os", "Os", "Os", "Os", "Os", "Os", "Os", "Os", "Os", "Os", "Os", "Os", "Os", "Os", "Os", "Os", "Os", "Os", "Os", "Os", "Os"], "cartesian_positions_angstrom": [[4.617, 4.442, -16.447], [1.552, 7.357, -16.447], [-2.47, 3.49, -16.416], [2.564, 2.503, -16.414], [0.567, 0.604, -16.414], [-0.474, 5.389, -16.408], [1.093, 9.796, -15.69], [-0.993, 7.817, -15.673], [4.113, 6.872, -15.634], [2.059, 4.925, -15.63], [-2.996, 5.899, -15.61], [0.044, 2.994, -15.556], [2.564, 8.339, -14.089], [0.547, 6.396, -14.1], [3.592, 3.46, -14.089], [5.636, 5.395, -14.098], [1.588, 1.519, -14.047], [-1.501, 4.462, -14.05], [0.043, 8.802, -13.414], [3.092, 5.899, -13.43], [-1.011, 1.984, -13.29], [1.088, 4.002, -13.279], [-1.901, 6.912, -13.265], [-4.085, 4.893, -13.238], [-4.158, 4.541, -11.171], [-1.729, 7.24, -11.068], [-1.508, 1.565, -11.066], [1.484, 4.298, -11.042], [-0.124, 8.591, -10.95], [1.508, 1.736, -10.852], [1.599, 7.528, -10.836], [-1.488, 4.12, -10.819], [-0.003, 2.924, -10.806], [-1.649, 9.938, -10.828], [-3.02, 2.946, -10.796], [2.976, 2.937, -10.752], [1.531, 5.891, -10.018], [4.553, 5.776, -10.039], [-4.513, 5.929, -9.995], [-1.556, 5.729, -9.97], [0.012, 0.009, -9.023], [-0.002, 5.862, -8.997], [3.047, 5.863, -8.975], [-0.028, 8.7, -8.976], [-3.038, 5.871, -8.906], [-0.007, 2.89, -8.853], [-3.039, 2.935, -8.866], [3.004, 2.895, -8.835], [1.481, 8.726, -7.896], [-1.514, 8.74, -7.869], [-1.528, 2.938, -7.824], [1.496, 2.926, -7.799], [-0.004, 11.546, -7.045], [3.038, 5.744, -7.04], [-0.002, 5.763, -7.036], [-3.049, 5.724, -7.006], [4.562, 4.537, -6.981], [-4.583, 4.514, -6.976], [1.51, 4.549, -6.954], [-1.512, 4.544, -6.943], [1.507, 7.154, -6.885], [-1.506, 7.16, -6.868], [4.556, 7.144, -6.872], [-4.575, 7.131, -6.853], [-3.041, 5.965, -5.038], [-0.006, 0.157, -5.038], [0.001, 5.971, -5.033], [3.036, 5.967, -5.044], [-3.038, 8.578, -4.931], [0.0, 2.77, -4.931], [0.0, 8.578, -4.931], [3.038, 8.578, -4.931], [-1.519, 7.369, -4.864], [1.519, 1.561, -4.864], [1.519, 7.369, -4.864], [-1.519, 1.561, -4.864], [-3.038, 4.38, -4.054], [0.0, 10.188, -4.054], [0.0, 4.38, -4.054], [3.038, 4.38, -4.054], [-1.519, 4.423, -3.02], [-4.557, 4.423, -3.02], [1.519, 4.423, -3.02], [4.557, 4.423, -3.02], [-1.519, 7.234, -2.931], [-4.557, 7.234, -2.931], [1.519, 7.234, -2.931], [4.557, 7.234, -2.931], [0.0, 7.276, -1.897], [-3.038, 7.276, -1.897], [3.038, 7.276, -1.897], [0.0, 1.469, -1.897], [-1.519, 4.288, -1.087], [1.519, 10.096, -1.087], [1.519, 4.288, -1.087], [-1.519, 10.096, -1.087], [0.0, 3.079, -1.02], [-3.038, 3.079, -1.02], [3.038, 3.079, -1.02], [0.0, 8.886, -1.02], [0.0, 5.69, -0.913], [-3.038, 5.69, -0.913], [3.038, 5.69, -0.913], [0.0, 11.498, -0.913], [-1.519, 4.504, 0.913], [-4.557, 4.504, 0.913], [1.519, 4.504, 0.913], [4.557, 4.504, 0.913], [-1.519, 7.116, 1.02], [-4.557, 7.116, 1.02], [1.519, 7.116, 1.02], [4.557, 7.116, 1.02], [0.0, 5.907, 1.087], [-3.038, 5.907, 1.087], [3.038, 5.907, 1.087], [0.0, 0.099, 1.087], [-1.519, 2.918, 1.897], [1.519, 8.726, 1.897], [1.519, 2.918, 1.897], [-1.519, 8.726, 1.897], [0.0, 2.961, 2.931], [-3.038, 2.961, 2.931], [3.038, 2.961, 2.931], [0.0, 8.769, 2.931], [0.0, 5.772, 3.02], [-3.038, 5.772, 3.02], [3.038, 5.772, 3.02], [0.0, 11.58, 3.02], [1.519, 5.814, 4.054], [-1.519, 5.814, 4.054], [4.557, 5.814, 4.054], [-4.557, 5.814, 4.054], [0.0, 2.826, 4.864], [3.038, 8.634, 4.864], [-3.038, 8.634, 4.864], [0.0, 8.634, 4.864], [1.519, 1.616, 4.931], [-1.519, 1.616, 4.931], [-1.519, 7.424, 4.931], [1.519, 7.424, 4.931], [1.515, 4.224, 5.036], [-1.525, 4.222, 5.034], [-1.518, 10.036, 5.036], [1.518, 10.037, 5.046], [3.042, 3.052, 6.857], [-0.008, 8.858, 6.863], [-0.027, 3.023, 6.878], [-3.031, 3.039, 6.879], [-0.02, 5.638, 6.934], [-3.037, 5.642, 6.97], [3.048, 5.668, 6.957], [-0.011, 11.466, 6.992], [1.518, 4.458, 7.005], [4.554, 4.453, 7.037], [-4.562, 4.451, 7.041], [-1.525, 4.423, 7.045], [-0.025, 7.249, 7.799], [-3.047, 7.264, 7.821], [3.044, 7.265, 7.867], [-0.036, 1.449, 7.897], [1.487, 7.267, 8.833], [1.522, 1.502, 8.864], [-1.528, 7.277, 8.853], [1.517, 4.333, 8.906], [4.529, 7.272, 8.976], [1.526, 10.133, 8.975], [-1.524, 10.149, 8.998], [-1.508, 4.298, 9.019], [0.042, 4.436, 9.99], [3.0, 4.237, 9.975], [0.01, 10.208, 10.015], [-3.042, 4.286, 10.039], [1.457, 7.263, 10.751], [-4.54, 7.272, 10.793], [0.077, 0.241, 10.804], [-0.014, 6.062, 10.822], [-1.524, 7.252, 10.804], [2.905, 8.462, 10.858], [-3.01, 8.447, 10.85], [4.434, 7.113, 10.946], [-3.025, 5.89, 11.048], [-0.036, 8.622, 11.056], [2.828, 5.76, 11.053], [0.392, 3.054, 11.176], [0.481, 3.386, 13.236], [2.669, 5.403, 13.266], [-0.427, 8.304, 13.278], [-2.529, 6.285, 13.287], [-4.5, 4.392, 13.428], [4.609, 7.3, 13.412], [0.071, 5.824, 14.049], [-3.018, 8.765, 14.045], [-1.953, 3.891, 14.1], [-0.965, 10.7, 14.094], [2.076, 7.761, 14.087], [-5.028, 6.832, 14.086], [-1.476, 7.292, 15.554], [1.567, 4.392, 15.607], [0.543, 9.227, 15.627], [-3.482, 5.366, 15.634], [3.571, 6.31, 15.668], [-0.421, 2.48, 15.69], [-1.987, 9.689, 16.406], [-0.946, 4.903, 16.412], [1.049, 6.805, 16.41], [-3.986, 7.791, 16.417], [0.038, 11.656, 16.447], [-2.974, 2.933, 16.443], [4.605, 7.296, 18.038], [1.57, 10.198, 18.026], [2.582, 5.359, 18.012], [-0.451, 8.267, 18.017], [0.562, 3.43, 18.018], [-2.482, 6.323, 18.019], [2.075, 7.779, 18.814], [-0.961, 10.683, 18.816], [0.052, 5.849, 18.817], [-2.979, 8.75, 18.808], [-1.977, 3.907, 18.822], [-5.018, 6.809, 18.813], [3.587, 6.326, 20.395], [0.556, 9.226, 20.388], [1.57, 4.392, 20.387], [-1.468, 7.296, 20.389], [-0.453, 2.457, 20.394], [-3.492, 5.36, 20.384], [1.058, 6.807, 21.186], [-1.97, 9.719, 21.188], [-0.962, 4.876, 21.179], [-4.0, 7.779, 21.168], [-2.988, 2.943, 21.188], [-6.028, 5.838, 21.191]]}}, {"contact_face": "(0001)", "contact_strains_percent": [6.1, -3.9], "area_angstrom2": 52.9, "formula": "Ga48O72Os64", "electron_barrier_eV": 0.34, "hole_barrier_eV": 3.84, "interface_energy_J_per_m2": 3.44, "k_mesh": [6, 4, 1], "largest_force_eV_per_angstrom": 0.072, "relaxation_settled": true, "thickest_mixed_layer_angstrom": 0.0, "contact_atoms": 64, "contact_atoms_over_3.6_angstrom_from_the_semiconductors": 48, "structure_from_the_learned_potential": {"lattice_angstrom": [[0.0, 5.808, 0.0], [-9.115, 0.0, 0.0], [1.623, 2.438, 41.632]], "species": ["Os", "Os", "Os", "Os", "Os", "Os", "Os", "Os", "Os", "Os", "Os", "Os", "Os", "Os", "Os", "Os", "O", "O", "Ga", "O", "O", "O", "O", "Ga", "Ga", "Ga", "Ga", "Ga", "O", "O", "O", "O", "O", "O", "Ga", "Ga", "Ga", "Ga", "Ga", "Ga", "O", "O", "O", "O", "O", "O", "O", "O", "O", "O", "O", "O", "Ga", "Ga", "Ga", "Ga", "Ga", "Ga", "O", "O", "O", "O", "O", "O", "Ga", "Ga", "Ga", "Ga", "Ga", "Ga", "O", "O", "O", "O", "O", "O", "O", "O", "O", "O", "O", "O", "Ga", "Ga", "Ga", "Ga", "Ga", "Ga", "O", "O", "O", "O", "O", "O", "Ga", "Ga", "Ga", "Ga", "Ga", "Ga", "O", "O", "O", "O", "O", "O", "O", "O", "O", "O", "O", "O", "Ga", "Ga", "Ga", "Ga", "Ga", "Ga", "O", "O", "O", "O", "O", "O", "Ga", "Ga", "Ga", "Ga", "Ga", "O", "O", "O", "O", "Ga", "O", "O", "Os", "Os", "Os", "Os", "Os", "Os", "Os", "Os", "Os", "Os", "Os", "Os", "Os", "Os", "Os", "Os", "Os", "Os", "Os", "Os", "Os", "Os", "Os", "Os", "Os", "Os", "Os", "Os", "Os", "Os", "Os", "Os", "Os", "Os", "Os", "Os", "Os", "Os", "Os", "Os", "Os", "Os", "Os", "Os", "Os", "Os", "Os", "Os"], "cartesian_positions_angstrom": [[-8.412, 3.906, -15.47], [-8.396, 0.924, -15.457], [-1.6, 5.38, -15.44], [-1.596, 2.424, -15.436], [-6.116, 5.352, -15.364], [-6.145, 2.449, -15.366], [-3.858, 3.836, -15.36], [-3.86, 0.94, -15.356], [-9.103, 2.454, -13.441], [-0.029, 5.327, -13.413], [-2.256, 3.907, -13.321], [-6.911, 3.981, -13.294], [-4.56, 5.208, -13.251], [-2.242, 1.05, -13.282], [-4.577, 2.314, -13.268], [-6.914, 1.024, -13.273], [-7.264, 1.429, -11.118], [-1.825, 1.462, -11.106], [-0.031, 2.908, -11.004], [-7.511, 4.173, -10.983], [-4.554, 1.777, -10.962], [-4.561, 4.423, -10.99], [-1.595, 4.181, -10.955], [-6.048, 2.96, -10.795], [-3.084, 2.991, -10.795], [-1.561, -0.007, -10.028], [-7.542, -0.026, -10.028], [-4.554, 0.16, -9.977], [-9.107, 0.041, -9.085], [-0.001, 2.837, -9.063], [-3.046, 0.076, -8.956], [-6.061, 0.07, -8.952], [-6.06, 2.92, -8.892], [-3.063, 2.922, -8.892], [-1.494, 2.912, -7.913], [-7.626, 2.908, -7.909], [-4.561, 2.936, -7.795], [0.0, 5.756, -7.059], [-6.085, 5.736, -7.021], [-3.03, 5.737, -7.022], [-1.493, 4.53, -7.063], [-7.621, 4.528, -7.062], [-4.557, 4.541, -6.945], [-1.496, 1.344, -6.924], [-7.618, 1.341, -6.921], [-4.557, 1.337, -6.876], [-3.018, 0.151, -5.07], [0.0, 0.147, -5.079], [-6.096, 0.151, -5.07], [-3.038, 2.77, -4.931], [0.0, 2.77, -4.931], [-6.076, 2.77, -4.931], [-1.519, 1.561, -4.864], [-7.596, 1.561, -4.864], [-4.557, 1.561, -4.864], [-3.038, 4.38, -4.054], [0.0, 4.38, -4.054], [-6.076, 4.38, -4.054], [-1.519, 4.423, -3.02], [-7.596, 4.423, -3.02], [-4.557, 4.423, -3.02], [-1.519, 1.426, -2.931], [-7.596, 1.426, -2.931], [-4.557, 1.426, -2.931], [0.0, 1.469, -1.897], [-6.076, 1.469, -1.897], [-3.038, 1.469, -1.897], [-1.519, 4.288, -1.087], [-7.596, 4.288, -1.087], [-4.557, 4.288, -1.087], [0.0, 3.079, -1.02], [-6.076, 3.079, -1.02], [-3.038, 3.079, -1.02], [0.0, 5.69, -0.913], [-6.076, 5.69, -0.913], [-3.038, 5.69, -0.913], [-1.519, 4.504, 0.913], [-7.596, 4.504, 0.913], [-4.557, 4.504, 0.913], [-1.519, 1.308, 1.02], [-7.596, 1.308, 1.02], [-4.557, 1.308, 1.02], [0.0, 0.099, 1.087], [-6.076, 0.099, 1.087], [-3.038, 0.099, 1.087], [-1.519, 2.918, 1.897], [-7.596, 2.918, 1.897], [-4.557, 2.918, 1.897], [0.0, 2.961, 2.931], [-6.076, 2.961, 2.931], [-3.038, 2.961, 2.931], [0.0, 5.772, 3.02], [-6.076, 5.772, 3.02], [-3.038, 5.772, 3.02], [-7.596, 0.006, 4.054], [-4.557, 0.006, 4.054], [-1.519, 0.006, 4.054], [0.0, 2.826, 4.864], [-6.076, 2.826, 4.864], [-3.038, 2.826, 4.864], [-7.596, 1.616, 4.931], [-4.557, 1.616, 4.931], [-1.519, 1.616, 4.931], [-7.575, 4.236, 5.071], [-4.556, 4.24, 5.08], [-1.539, 4.236, 5.072], [0.0, 3.05, 6.876], [-6.054, 3.044, 6.921], [-3.062, 3.043, 6.923], [-0.001, 5.653, 6.947], [-6.052, 5.664, 7.065], [-3.065, 5.664, 7.067], [-7.589, 4.459, 7.022], [-1.529, 4.458, 7.024], [-4.558, 4.439, 7.06], [0.002, 1.451, 7.794], [-6.046, 1.477, 7.909], [-3.066, 1.476, 7.913], [-7.613, 1.466, 8.888], [-1.497, 1.467, 8.889], [-7.608, 4.311, 8.954], [-1.51, 4.31, 8.957], [-4.559, 1.548, 9.064], [-4.558, 4.345, 9.087], [-0.0, 4.226, 9.98], [-6.125, 4.4, 10.029], [-2.992, 4.397, 10.036], [-7.63, 1.414, 10.79], [-1.476, 1.402, 10.79], [-2.962, 0.212, 10.96], [-9.112, 5.778, 10.98], [0.001, 2.608, 10.961], [-6.162, 0.203, 10.981], [-4.546, 1.474, 11.006], [-6.394, 2.936, 11.109], [-2.72, 2.932, 11.114], [-6.757, 3.365, 13.274], [-9.09, 2.08, 13.27], [-2.315, 3.334, 13.284], [-9.113, 4.987, 13.258], [-6.759, 0.401, 13.295], [-2.299, 0.479, 13.326], [-4.525, 4.866, 13.414], [-4.57, 1.935, 13.445], [-0.698, 3.445, 15.36], [-0.7, 0.558, 15.364], [-7.526, 1.938, 15.369], [-7.558, 4.847, 15.367], [-2.965, 1.964, 15.44], [-2.958, 4.819, 15.444], [-5.277, 3.47, 15.462], [-5.262, 0.48, 15.473], [-9.086, 4.878, 17.569], [-9.074, 1.971, 17.566], [-6.817, 3.418, 17.586], [-4.512, 4.862, 17.61], [-6.813, 0.493, 17.588], [-4.529, 1.973, 17.589], [-2.231, 3.401, 17.591], [-2.237, 0.512, 17.58], [-7.534, 4.865, 19.736], [-7.529, 1.958, 19.734], [-5.252, 3.417, 19.743], [-2.966, 4.866, 19.748], [-5.252, 0.514, 19.742], [-2.972, 1.957, 19.744], [-0.69, 3.417, 19.737], [-0.693, 0.518, 19.733], [-9.08, 4.872, 21.892], [-9.083, 1.963, 21.887], [-6.798, 3.414, 21.892], [-4.519, 4.87, 21.902], [-6.799, 0.506, 21.894], [-4.517, 1.964, 21.899], [-2.246, 3.41, 21.898], [-2.242, 0.504, 21.902], [-7.523, 4.854, 24.046], [-7.536, 1.968, 24.026], [-5.233, 3.413, 24.049], [-2.975, 4.858, 24.07], [-5.237, 0.525, 24.048], [-2.966, 1.951, 24.066], [-0.705, 3.425, 24.045], [-0.698, 0.511, 24.055]]}, "structure_relaxed_in_r2scan": {"lattice_angstrom": [[0.0, 5.808, 0.0], [-9.115, 0.0, 0.0], [1.62, 2.467, 41.577]], "species": ["Os", "Os", "Os", "Os", "Os", "Os", "Os", "Os", "Os", "Os", "Os", "Os", "Os", "Os", "Os", "Os", "O", "O", "Ga", "O", "O", "O", "O", "Ga", "Ga", "Ga", "Ga", "Ga", "O", "O", "O", "O", "O", "O", "Ga", "Ga", "Ga", "Ga", "Ga", "Ga", "O", "O", "O", "O", "O", "O", "O", "O", "O", "O", "O", "O", "Ga", "Ga", "Ga", "Ga", "Ga", "Ga", "O", "O", "O", "O", "O", "O", "Ga", "Ga", "Ga", "Ga", "Ga", "Ga", "O", "O", "O", "O", "O", "O", "O", "O", "O", "O", "O", "O", "Ga", "Ga", "Ga", "Ga", "Ga", "Ga", "O", "O", "O", "O", "O", "O", "Ga", "Ga", "Ga", "Ga", "Ga", "Ga", "O", "O", "O", "O", "O", "O", "O", "O", "O", "O", "O", "O", "Ga", "Ga", "Ga", "Ga", "Ga", "Ga", "O", "O", "O", "O", "O", "O", "Ga", "Ga", "Ga", "Ga", "Ga", "O", "O", "O", "O", "Ga", "O", "O", "Os", "Os", "Os", "Os", "Os", "Os", "Os", "Os", "Os", "Os", "Os", "Os", "Os", "Os", "Os", "Os", "Os", "Os", "Os", "Os", "Os", "Os", "Os", "Os", "Os", "Os", "Os", "Os", "Os", "Os", "Os", "Os", "Os", "Os", "Os", "Os", "Os", "Os", "Os", "Os", "Os", "Os", "Os", "Os", "Os", "Os", "Os", "Os"], "cartesian_positions_angstrom": [[-8.429, 3.87, -15.439], [-8.411, 0.922, -15.426], [-1.603, 5.354, -15.409], [-1.604, 2.392, -15.41], [-6.129, 5.326, -15.351], [-6.152, 2.422, -15.363], [-3.873, 3.838, -15.344], [-3.874, 0.931, -15.34], [-9.117, 2.421, -13.428], [-0.042, 5.288, -13.41], [-2.271, 3.872, -13.324], [-6.905, 3.958, -13.306], [-4.57, 5.224, -13.266], [-2.275, 1.024, -13.279], [-4.585, 2.351, -13.277], [-6.908, 0.989, -13.294], [-7.193, 1.391, -11.108], [-1.892, 1.424, -11.092], [-0.024, 2.938, -11.005], [-7.516, 4.176, -10.936], [-4.557, 1.79, -10.907], [-4.558, 4.44, -10.974], [-1.584, 4.188, -10.906], [-6.049, 2.96, -10.796], [-3.08, 2.989, -10.8], [-1.575, -0.002, -9.999], [-7.531, -0.02, -10.006], [-4.558, 0.171, -9.966], [-9.107, 0.039, -9.049], [0.002, 2.831, -9.012], [-3.058, 0.074, -8.909], [-6.056, 0.066, -8.906], [-6.062, 2.927, -8.861], [-3.058, 2.932, -8.862], [-1.494, 2.917, -7.903], [-7.623, 2.914, -7.897], [-4.558, 2.937, -7.796], [0.002, 5.754, -7.064], [-6.08, 5.726, -7.011], [-3.033, 5.727, -7.013], [-1.493, 4.526, -7.008], [-7.62, 4.524, -7.003], [-4.556, 4.528, -6.892], [-1.496, 1.343, -6.886], [-7.617, 1.34, -6.882], [-4.557, 1.337, -6.842], [-3.02, 0.161, -5.033], [-0.0, 0.158, -5.041], [-6.094, 0.161, -5.031], [-3.038, 2.77, -4.931], [0.0, 2.77, -4.931], [-6.076, 2.77, -4.931], [-1.519, 1.561, -4.864], [-7.596, 1.561, -4.864], [-4.557, 1.561, -4.864], [-3.038, 4.38, -4.054], [0.0, 4.38, -4.054], [-6.076, 4.38, -4.054], [-1.519, 4.423, -3.02], [-7.596, 4.423, -3.02], [-4.557, 4.423, -3.02], [-1.519, 1.426, -2.931], [-7.596, 1.426, -2.931], [-4.557, 1.426, -2.931], [0.0, 1.469, -1.897], [-6.076, 1.469, -1.897], [-3.038, 1.469, -1.897], [-1.519, 4.288, -1.087], [-7.596, 4.288, -1.087], [-4.557, 4.288, -1.087], [0.0, 3.079, -1.02], [-6.076, 3.079, -1.02], [-3.038, 3.079, -1.02], [0.0, 5.69, -0.913], [-6.076, 5.69, -0.913], [-3.038, 5.69, -0.913], [-1.519, 4.504, 0.913], [-7.596, 4.504, 0.913], [-4.557, 4.504, 0.913], [-1.519, 1.308, 1.02], [-7.596, 1.308, 1.02], [-4.557, 1.308, 1.02], [0.0, 0.099, 1.087], [-6.076, 0.099, 1.087], [-3.038, 0.099, 1.087], [-1.519, 2.918, 1.897], [-7.596, 2.918, 1.897], [-4.557, 2.918, 1.897], [0.0, 2.961, 2.931], [-6.076, 2.961, 2.931], [-3.038, 2.961, 2.931], [0.0, 5.772, 3.02], [-6.076, 5.772, 3.02], [-3.038, 5.772, 3.02], [-7.596, 0.006, 4.054], [-4.557, 0.006, 4.054], [-1.519, 0.006, 4.054], [0.0, 2.826, 4.864], [-6.076, 2.826, 4.864], [-3.038, 2.826, 4.864], [-7.596, 1.616, 4.931], [-4.557, 1.616, 4.931], [-1.519, 1.616, 4.931], [-7.578, 4.226, 5.03], [-4.557, 4.228, 5.04], [-1.537, 4.225, 5.032], [-0.0, 3.046, 6.843], [-6.056, 3.042, 6.884], [-3.06, 3.04, 6.887], [-0.001, 5.663, 6.894], [-6.051, 5.666, 7.005], [-3.065, 5.664, 7.01], [-7.592, 4.466, 7.011], [-1.524, 4.464, 7.014], [-4.559, 4.436, 7.064], [0.001, 1.446, 7.797], [-6.049, 1.468, 7.898], [-3.064, 1.466, 7.904], [-7.61, 1.456, 8.862], [-1.5, 1.452, 8.863], [-7.616, 4.318, 8.907], [-1.5, 4.31, 8.91], [-4.56, 1.549, 9.015], [-4.566, 4.348, 9.05], [0.0, 4.214, 9.967], [-6.142, 4.402, 10.008], [-2.983, 4.386, 10.002], [-7.625, 1.422, 10.796], [-1.478, 1.395, 10.8], [-2.973, 0.196, 10.91], [-9.115, 5.754, 10.973], [-0.001, 2.595, 10.909], [-6.158, 0.206, 10.938], [-4.536, 1.445, 11.009], [-6.477, 2.989, 11.109], [-2.667, 2.958, 11.094], [-6.764, 3.392, 13.298], [-9.086, 2.029, 13.282], [-2.284, 3.354, 13.283], [-9.104, 4.961, 13.272], [-6.768, 0.42, 13.31], [-2.286, 0.508, 13.329], [-4.515, 4.9, 13.414], [-4.557, 1.958, 13.433], [-0.684, 3.446, 15.344], [-0.684, 0.543, 15.348], [-7.52, 1.956, 15.367], [-7.544, 4.86, 15.355], [-2.955, 1.986, 15.414], [-2.954, 4.833, 15.413], [-5.261, 3.458, 15.431], [-5.244, 0.507, 15.443], [-9.09, 4.88, 17.534], [-9.084, 1.988, 17.526], [-6.82, 3.418, 17.556], [-4.525, 4.882, 17.563], [-6.824, 0.508, 17.55], [-4.53, 1.979, 17.561], [-2.242, 3.421, 17.553], [-2.252, 0.506, 17.539], [-7.523, 4.872, 19.719], [-7.523, 1.966, 19.719], [-5.242, 3.426, 19.72], [-2.962, 4.874, 19.729], [-5.245, 0.524, 19.724], [-2.964, 1.964, 19.722], [-0.684, 3.426, 19.719], [-0.688, 0.525, 19.714], [-9.09, 4.88, 21.861], [-9.09, 1.971, 21.853], [-6.81, 3.42, 21.862], [-4.529, 4.879, 21.863], [-6.809, 0.511, 21.858], [-4.531, 1.973, 21.863], [-2.255, 3.417, 21.863], [-2.25, 0.513, 21.868], [-7.524, 4.865, 24.021], [-7.527, 1.964, 24.019], [-5.232, 3.429, 24.026], [-2.967, 4.858, 24.056], [-5.229, 0.528, 24.033], [-2.964, 1.965, 24.047], [-0.696, 3.422, 24.029], [-0.686, 0.533, 24.043]]}}], "notes_on_the_results": {"notes": ["the valence edge is the highest level on the k-mesh, without spin–orbit coupling, so the gap and the hole barrier may be a little over this method's converged values"]}, "run_times": ["structure search with the learned potential PET-MAD, 3 runs (168 to 232 atoms): 790 to 1,189 s each on 16 vCPUs (AMD EPYC).", "r²SCAN relaxation, 2 runs (184 to 232 atoms): 488 to 1,191 s each on 16 vCPUs (AMD EPYC).", "r²SCAN single point (232 atoms): 524 s on 60 vCPUs (AMD EPYC).", "r²SCAN single point (184 atoms): 197 s on 60 vCPUs (AMD EPYC)."]}